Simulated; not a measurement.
{"material": "amorphous In₀.₈Nb₀.₂O₁.₇ on 4H-SiC", "family": "amorphous insulators on GaN and silicon carbide", "design": {"channel": "4H-SiC", "host": "In", "guest": "Nb", "share": 0.2, "nitrogen": 0}, "what": "one cell of amorphous In₀.₈Nb₀.₂O₁.₇", "formula": "In32Nb8O68", "method": "Quenched from the melt with the learned potential PET-MAD, which also gave the vibrations, and relaxed with its cell in r²SCAN (our DFT code). The gap with vibrations is from one snapshot, so its difference from the gap at rest is noisy. A gap is at Γ. It passes over one filled level for every 20 anions, and up to as many empty ones that are spread over fewer than ten atoms. The optical permittivity is from r²SCAN in VASP.", "check_against_measurements": {"summary": "Barriers for holes were compared with 18 photoemission values from three groups, mostly of simple oxides on GaN. A change of insulator within one group's values was 0.63 eV off, against 1.03 eV for predicting no change, but among the metal oxides alone it was hardly better than predicting no change. Barriers for electrons failed the same check (1.6 eV off, no better than no change), and oxynitrides, the interface's own dipole and the other properties are unchecked.", "properties": {"barrier for holes": {"bar": "missed, with an error in a change of 0.63 eV, where 0.5 was allowed and predicting no change gives 1.03", "least_change_taken_as_resolved": "0.65 eV"}}, "failed": {"barrier for electrons": "an error in a change of 1.63 eV, against a bar of 0.50 and 1.60 for predicting no change"}}, "known_limit": "Against 12 measured cases on GaN and SiC, ten of this method's conduction edges were within about 0.8 eV, as often high as low. MgO's was about 3 eV too low, and that of an oxide of Al and Ti 1.5 eV too high. So a change in the barrier for electrons between insulators was no better than predicting none.", "caveats": ["By our own rule, a cell is partly crystallised if its cations' strongest Bragg peak is over half a perfect crystal's. Glassy ones have 0.15 to 0.4 of it, and some lie between.", "The hybrid's gaps of these glasses can miss those of real films by about 2 eV either way. Silica's is 9.9 eV against a measured 8.9 (Afanas'ev and Stesmans, 2000), and MgO's barriers on GaN are 2.3 eV for holes and 0.1 for electrons, against a measured 1.2 and 2.8 (Supardan and colleagues, 2019)."], "quench_ps": 14.1, "partly_crystallised": false, "density_g_cm3": 6.045, "optical_permittivity_zz": 4.194, "gap_ev": {"r2scan": 2.083, "hse06": 3.082, "dielectric_dependent_pbe0": 3.711, "dielectric_dependent_pbe0_with_vibrations": 3.58}, "cations": {"In": {"anions_around": 5.594, "median_bond_angstrom": 2.166}, "Nb": {"anions_around": 5.5, "median_bond_angstrom": 1.958}}, "largest_force_left_ev_angstrom": 0.06, "structure_from_learned_potential": {"lattice_angstrom": [[11.499, 0.0, 0.0], [0.0, 11.499, 0.0], [0.0, 0.0, 11.499]], "sites_fractional": [["In", 0.3484, 0.054, 0.8574], ["O", 0.9971, 0.2837, 0.1204], ["O", 0.7319, 0.8714, 0.7017], ["In", 0.2887, 0.6065, 0.1467], ["Nb", 0.0699, 0.1628, 0.0145], ["O", 0.5237, 0.8483, 0.0162], ["O", 0.1722, 0.3106, 0.9973], ["Nb", 0.3967, 0.3793, 0.3181], ["O", 0.1296, 0.1507, 0.6619], ["O", 0.5937, 0.6821, 0.5392], ["O", 0.1628, 0.5482, 0.0117], ["O", 0.8964, 0.474, 0.4705], ["O", 0.278, 0.6536, 0.7453], ["O", 0.8106, 0.113, 0.2222], ["In", 0.4516, 0.1018, 0.4458], ["In", 0.7346, 0.0172, 0.369], ["Nb", 0.1379, 0.2728, 0.7714], ["O", 0.788, 0.6143, 0.6407], ["In", 0.1943, 0.1158, 0.3123], ["In", 0.7912, 0.5439, 0.2037], ["O", 0.3236, 0.4519, 0.4389], ["In", 0.7844, 0.6829, 0.4634], ["In", 0.9215, 0.2397, 0.2906], ["Nb", 0.5786, 0.8098, 0.1591], ["O", 0.9316, 0.7599, 0.5498], ["O", 0.7055, 0.4688, 0.0589], ["O", 0.3092, 0.2265, 0.792], ["In", 0.7212, 0.3898, 0.4315], ["O", 0.1381, 0.0919, 0.1426], ["O", 0.3372, 0.2259, 0.3372], ["O", 0.8123, 0.4327, 0.8262], ["O", 0.8999, 0.9425, 0.3845], ["In", 0.8946, 0.4643, 0.6658], ["In", 0.6521, 0.2335, 0.1969], ["O", 0.9613, 0.0044, 0.6053], ["Nb", 0.0837, 0.4332, 0.1233], ["O", 0.4926, 0.2133, 0.583], ["O", 0.6874, 0.5652, 0.361], ["O", 0.9341, 0.8346, 0.1034], ["In", 0.4557, 0.3124, 0.7383], ["In", 0.7569, 0.5706, 0.9222], ["O", 0.5431, 0.3667, 0.3801], ["In", 0.8409, 0.9998, 0.7914], ["In", 0.8114, 0.2681, 0.8884], ["In", 0.9634, 0.1827, 0.565], ["Nb", 0.605, 0.8719, 0.5815], ["O", 0.8098, 0.2184, 0.4665], ["In", 0.3505, 0.2984, 0.0335], ["O", 0.9131, 0.6474, 0.3184], ["O", 0.7264, 0.978, 0.9336], ["In", 0.5318, 0.4957, 0.0784], ["In", 0.3345, 0.8207, 0.6443], ["In", 0.6175, 0.5505, 0.6645], ["O", 0.9848, 0.5972, 0.7665], ["In", 0.8826, 0.7443, 0.7391], ["O", 0.9768, 0.8857, 0.8074], ["O", 0.4945, 0.3305, 0.1555], ["O", 0.0172, 0.3356, 0.6452], ["O", 0.8274, 0.1664, 0.7291], ["O", 0.778, 0.7406, 0.892], ["O", 0.9246, 0.096, 0.9764], ["O", 0.1635, 0.8808, 0.5779], ["O", 0.4198, 0.1346, 0.0035], ["O", 0.202, 0.4271, 0.7414], ["O", 0.0442, 0.157, 0.3963], ["O", 0.1193, 0.5704, 0.5058], ["O", 0.107, 0.8393, 0.3618], ["O", 0.6147, 0.2446, 0.7977], ["O", 0.442, 0.4853, 0.6747], ["O", 0.5886, 0.1195, 0.3259], ["In", 0.2819, 0.5427, 0.588], ["O", 0.0474, 0.3898, 0.3005], ["O", 0.6632, 0.0301, 0.5478], ["Nb", 0.0266, 0.5319, 0.3852], ["Nb", 0.0078, 0.8887, 0.4888], ["O", 0.6989, 0.3918, 0.6092], ["O", 0.0046, 0.2758, 0.869], ["O", 0.6617, 0.6742, 0.1456], ["O", 0.3136, 0.0009, 0.3716], ["O", 0.6873, 0.9217, 0.1956], ["O", 0.1157, 0.5822, 0.2367], ["O", 0.4561, 0.9311, 0.5388], ["O", 0.4404, 0.548, 0.2494], ["O", 0.419, 0.6245, 0.0222], ["O", 0.6879, 0.8401, 0.4365], ["O", 0.5098, 0.7905, 0.7092], ["In", 0.1388, 0.5708, 0.8384], ["In", 0.0543, 0.7654, 0.2024], ["O", 0.9453, 0.5092, 0.0971], ["O", 0.7794, 0.358, 0.2615], ["O", 0.7039, 0.2133, 0.0241], ["O", 0.1549, 0.1005, 0.8855], ["In", 0.4153, 0.5786, 0.846], ["O", 0.4714, 0.792, 0.2857], ["In", 0.5079, 0.6411, 0.3889], ["In", 0.6725, 0.1984, 0.6246], ["In", 0.8335, 0.978, 0.0907], ["In", 0.6145, 0.8354, 0.8572], ["O", 0.44, 0.4086, 0.919], ["O", 0.2711, 0.4104, 0.1767], ["O", 0.2715, 0.9122, 0.7879], ["O", 0.5939, 0.6009, 0.8373], ["In", 0.5902, 0.1135, 0.9293], ["O", 0.2399, 0.7734, 0.1865], ["O", 0.3463, 0.7025, 0.4895], ["In", 0.2928, 0.8247, 0.3552], ["In", 0.1136, 0.9758, 0.73], ["O", 0.5183, 0.0008, 0.8116]]}, "structure_after_r2scan": {"lattice_angstrom": [[11.529, 0.341, -0.029], [0.341, 11.541, 0.019], [-0.029, 0.019, 11.376]], "sites_fractional": [["In", 0.3524, 0.0434, 0.8639], ["O", 0.9581, 0.3033, 0.0749], ["O", 0.728, 0.8713, 0.7053], ["In", 0.2891, 0.6035, 0.1368], ["Nb", 0.0757, 0.1598, 0.0153], ["O", 0.529, 0.8583, 0.0271], ["O", 0.1669, 0.2985, 0.0426], ["Nb", 0.4114, 0.3848, 0.2995], ["O", 0.1387, 0.1247, 0.6599], ["O", 0.5872, 0.6938, 0.5402], ["O", 0.155, 0.5349, 0.997], ["O", 0.9024, 0.466, 0.4678], ["O", 0.2665, 0.6583, 0.7302], ["O", 0.8093, 0.1161, 0.229], ["In", 0.4584, 0.1046, 0.4538], ["In", 0.7336, 0.0244, 0.3802], ["Nb", 0.1469, 0.2668, 0.7331], ["O", 0.7869, 0.6138, 0.6429], ["In", 0.1934, 0.1436, 0.3323], ["In", 0.7778, 0.535, 0.2092], ["O", 0.3892, 0.4859, 0.4292], ["In", 0.7828, 0.6806, 0.4647], ["In", 0.9362, 0.2318, 0.2579], ["Nb", 0.5895, 0.8168, 0.1702], ["O", 0.9314, 0.7552, 0.5519], ["O", 0.6979, 0.4595, 0.0645], ["O", 0.3032, 0.2186, 0.7964], ["In", 0.726, 0.3818, 0.4352], ["O", 0.096, 0.1201, 0.1766], ["O", 0.3329, 0.2505, 0.3497], ["O", 0.8353, 0.4206, 0.8393], ["O", 0.905, 0.9613, 0.4019], ["In", 0.8899, 0.4549, 0.6679], ["In", 0.65, 0.2378, 0.2058], ["O", 0.9552, 0.9998, 0.6254], ["Nb", 0.0637, 0.4426, 0.1026], ["O", 0.4808, 0.2305, 0.5834], ["O", 0.683, 0.5602, 0.3721], ["O", 0.9589, 0.866, 0.1], ["In", 0.434, 0.3302, 0.7414], ["In", 0.7725, 0.5598, 0.9369], ["O", 0.567, 0.3433, 0.3482], ["In", 0.8427, 0.9979, 0.7909], ["In", 0.8265, 0.2659, 0.9207], ["In", 0.9447, 0.1703, 0.5663], ["Nb", 0.6029, 0.8689, 0.5881], ["O", 0.7814, 0.2031, 0.4844], ["In", 0.3462, 0.2988, 0.0287], ["O", 0.9058, 0.6433, 0.3193], ["O", 0.7301, 0.98, 0.9355], ["In", 0.5246, 0.4918, 0.0395], ["In", 0.3319, 0.8212, 0.6387], ["In", 0.6197, 0.5562, 0.671], ["O", 0.9918, 0.5816, 0.7561], ["In", 0.8862, 0.7346, 0.743], ["O", 0.9757, 0.8703, 0.8174], ["O", 0.4926, 0.3308, 0.1392], ["O", 0.013, 0.3224, 0.6302], ["O", 0.819, 0.1707, 0.7453], ["O", 0.7752, 0.7281, 0.8898], ["O", 0.928, 0.104, 0.9695], ["O", 0.1561, 0.8786, 0.5894], ["O", 0.4202, 0.1323, 0.0052], ["O", 0.2174, 0.4197, 0.6998], ["O", 0.0355, 0.1801, 0.4069], ["O", 0.1339, 0.5505, 0.4766], ["O", 0.1068, 0.8331, 0.3697], ["O", 0.5921, 0.2548, 0.8028], ["O", 0.4467, 0.5035, 0.6735], ["O", 0.5785, 0.1064, 0.3168], ["In", 0.291, 0.5499, 0.5712], ["O", 0.0466, 0.3843, 0.2716], ["O", 0.6374, 0.0336, 0.5511], ["Nb", 0.0225, 0.5194, 0.3729], ["Nb", 0.009, 0.8814, 0.499], ["O", 0.7047, 0.3967, 0.6149], ["O", 0.0511, 0.2661, 0.8594], ["O", 0.6769, 0.6823, 0.1467], ["O", 0.3124, 0.0137, 0.3747], ["O", 0.7005, 0.9199, 0.2059], ["O", 0.0993, 0.5803, 0.2182], ["O", 0.4497, 0.9295, 0.5531], ["O", 0.4567, 0.5503, 0.2264], ["O", 0.4077, 0.6374, 0.0059], ["O", 0.6958, 0.847, 0.4478], ["O", 0.5068, 0.769, 0.7358], ["In", 0.1533, 0.5525, 0.818], ["In", 0.0495, 0.7647, 0.2077], ["O", 0.923, 0.5288, 0.0761], ["O", 0.7925, 0.3551, 0.2661], ["O", 0.7011, 0.2042, 0.0324], ["O", 0.1673, 0.0604, 0.9226], ["In", 0.4242, 0.626, 0.828], ["O", 0.477, 0.7967, 0.2916], ["In", 0.5007, 0.6337, 0.3874], ["In", 0.6607, 0.204, 0.6374], ["In", 0.8302, 0.9899, 0.093], ["In", 0.6213, 0.8422, 0.8682], ["O", 0.4036, 0.4193, 0.9093], ["O", 0.2846, 0.4225, 0.1782], ["O", 0.2818, 0.903, 0.7921], ["O", 0.5995, 0.5625, 0.8563], ["In", 0.5887, 0.1204, 0.9269], ["O", 0.235, 0.7672, 0.1873], ["O", 0.3403, 0.7139, 0.4836], ["In", 0.2939, 0.8377, 0.3449], ["In", 0.1126, 0.9615, 0.7529], ["O", 0.5238, 0.0004, 0.8099]]}, "run_times": ["r²SCAN and HSE06 on the channel's crystal in our DFT code (8 atoms): 8 s on 16 vCPUs (Intel Xeon).", "melt, quench and vibrations of the glass with PET-MAD, 6 runs (108 atoms): 2,076 to 2,560 s each on 4 vCPUs (AMD EPYC).", "r²SCAN relaxation of the glass in our DFT code, 6 runs (108 atoms): 312 to 765 s each on 16 vCPUs (AMD EPYC, Intel Xeon).", "levels of the glass in our DFT code, once with HSE06 and twice with dielectric-dependent PBE0, 6 runs (108 atoms): 258 to 495 s each on 16 vCPUs (AMD EPYC).", "melt and quench of the insulator on the channel with PET-MAD, 10 runs (288 atoms): 1,340 to 3,153 s each on 16 vCPUs (AMD EPYC).", "r²SCAN relaxation of the stack in our DFT code, 10 runs (384 atoms): 210 to 680 s each on 16 vCPUs (AMD EPYC, Intel Xeon)."]}